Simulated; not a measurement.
{"formula": "Tl3HoAs2O6", "space_group": "P-3m1", "property": "Bader charges", "method": {"name": "r²SCAN, with Bader's analysis of the density", "program": "our DFT code", "known_error": "In our tests on ten compounds of lanthanides with 4f in the core, our DFT code's charge on the lanthanide was 0.03 to 0.08 e higher than VASP's, and no other element's differed by more."}, "notes": ["A Bader charge is not an oxidation state: in a salt it's usually smaller, and in an alloy it also counts how the atoms share the space.", "Our own script averages the atoms' charges, and gives any maximum of the density on a bond between two like atoms of a non-metal or metalloid to those atoms.", "The values leave out spin–orbit coupling.", "The remaining notes are on the crystal's structure and ground state.", "Ho is calculated as trivalent, with its 4f electrons held in the core, so their moment and levels are left out. Its PAW file is pslibrary's, regenerated with an added f projector that was set by agreement with VASP.", "The gap in r²SCAN is usually too narrow, but the 4f levels that are left out, above all Pr's and Tb's, can really lie inside a wide gap, and make the real one narrower still.", "With spin–orbit coupling a gap in r²SCAN is usually too narrow, so it needn't be nearer the real one than the gap without.", "The ground state's values with spin–orbit coupling are our DFT code's without it, plus the changes that VASP finds in r²SCAN, since our DFT code can't add it with our PAW files that hold 4f electrons in the core."], "caution": "The crystal's structure or ground state is in some doubt; see the notes after the results.", "structure": {"cell": {"a": 5.913, "c": 7.261}, "sites": [["Tl", "1a", 0, 0, 0], ["Tl", "2d", "1/3", "2/3", 0.3214], ["Ho", "1b", 0, 0, 0.5], ["As", "2d", "1/3", "2/3", 0.7876], ["O", "6i", 0.1803, 0.8197, 0.6753]], "relaxed_in": "r²SCAN", "starting_structure": "a calculated one from the Alexandria database"}, "values": {"mean_charges_e": {"Tl": 0.72, "Ho": 2.26, "As": 1.7, "O": -1.31}, "mean_basin_volumes_Å3": {"Tl": 28.2, "Ho": 12.8, "As": 19.0, "O": 14.1}}, "ground_state": {"method": "r²SCAN", "program": "our DFT code", "energy_above_hull_meV_per_atom": 14, "magnetic_order_without_4f_moments": "none"}, "notes_on_the_results": {"notes": ["The remaining notes are on the crystal's structure and ground state.", "The ground state's band edges weren't searched for again with spin–orbit coupling, so its gap with that may be too wide."]}, "run_times": {"this_property": ["Our DFT code, r²SCAN single point with Bader charges (12 atoms, 240 k-points): 32 s on 4 vCPUs (Intel Xeon)."]}}